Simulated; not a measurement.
{"formula": "Li4ZnFeO6", "space_group": "C2", "property": "band gap", "method": {"name": "HSE06, without phonons or spin–orbit coupling", "program": "dft", "known_error": "In our tests on 44 magnetic insulators of 3d metals, HSE06 missed the measured gap, mostly an edge of absorption, by 0.7 eV on average, and was usually too wide."}, "notes": ["Whether the gap is direct is judged in the zone of the magnetic cell, which is twice as large as the crystal's primitive cell and folds its bands.", "HSE06 can hold up moments and open a false gap in a compound that is really a metal, as many with one d electron or a mixed valence are.", "The remaining notes are on the crystal's structure and ground state.", "r²SCAN+U can choose the wrong magnetic order, or give one to a crystal that really has none."], "caution": "The crystal's structure or ground state is in some doubt; see the notes after the results.", "values": {"band_gap_eV": 1.12, "gap_type": "indirect", "least_direct_gap_eV": 1.15, "sizes_of_the_largest_moments_within_atomic_spheres_μB": {"Fe": 2.67, "O": 0.24, "Zn": 0.17}}, "structure": {"cell": {"a": 5.082, "b": 8.555, "c": 5.056, "beta": 111.51}, "sites": [["Li", "2a", 0, 0, 0], ["Li", "2a", 0, 0.331, 0], ["Li", "2a", 0, 0.6601, 0], ["Li", "2b", 0, 0.163, 0.5], ["Zn", "2b", 0, 0.8284, 0.5], ["Fe", "2b", 0, 0.4915, 0.5], ["O", "4c", 0.2175, 0.6533, 0.7341], ["O", "4c", 0.232, 0.491, 0.2832], ["O", "4c", 0.2311, 0.3468, 0.7369]], "relaxed_in": "r²SCAN+U (U = 2.5 eV on Fe)", "starting_structure": "a calculated one from the Open Quantum Materials Database"}, "ground_state": {"method": "r²SCAN+U", "program": "dft", "energy_above_hull_meV_per_atom": 50, "band_gap_eV": 0.32, "magnetic_order": "antiferromagnetic"}, "notes_on_the_results": {"notes": ["The remaining notes are on the crystal's structure and ground state.", "In its magnetic order, a distortion strains the crystal by up to 0.6% and shifts atoms by up to 0.03 Å, which is averaged out in the structure that is given."]}, "run_times": {"this_property": ["HSE06 single point with band energies (24 atoms, 32 k-points, bands at 4 k-points, spin-polarised): 79 s on 16 vCPUs (Intel Xeon)."]}}